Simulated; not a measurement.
{"formula": "MgSO4·5H2O", "space_group": "P-1", "property": "refractive index and optical absorption", "method": {"name": "r²SCAN+rVV10 by independent particles, moved to HSE06's gap, without excitons, local fields, phonons or spin–orbit coupling", "program": "dft", "known_error": "In our tests on 54 crystals with direct gaps over 1.2 eV, it missed the refractive index measured below the gap by 3% on average, while Abbe numbers were about a quarter too high, and absorption near the edge was often only half the measured."}, "notes": ["Local fields would lower the index and the absorption most for light polarised perpendicular to its chains.", "The onsets share the error of HSE06's gap. In our tests on 19 crystals other than halides to which it gave over 6 eV, HSE06 missed the measured gap, mostly an edge of absorption, by 0.65 eV on average, and was usually too narrow.", "The remaining notes are on the crystal's structure and ground state.", "The gap in r²SCAN+rVV10 is typically 20 to 30% too narrow, by our tests."], "caution": "The crystal's structure or ground state is in some doubt; see the notes after the results.", "structure": {"cell": {"a": 6.019, "b": 6.198, "c": 10.291, "alpha": 75.87, "beta": 81.72, "gamma": 70.39}, "sites": [["Mg", "1a", 0, 0, 0], ["Mg", "1g", 0, 0.5, 0.5], ["H", "2i", 0.097, 0.32, 0.1013], ["H", "2i", 0.1208, 0.1528, 0.708], ["H", "2i", 0.179, 0.6276, 0.8784], ["H", "2i", 0.2205, 0.7988, 0.51], ["H", "2i", 0.2647, 0.6067, 0.6446], ["H", "2i", 0.275, 0.1235, 0.3645], ["H", "2i", 0.2583, 0.9388, 0.2911], ["H", "2i", 0.3607, 0.1472, 0.6264], ["H", "2i", 0.3649, 0.1683, 0.8716], ["H", "2i", 0.4453, 0.8915, 0.8905], ["S", "2i", 0.344, 0.5342, 0.2103], ["O", "2i", 0.0321, 0.7381, 0.9069], ["O", "2i", 0.1535, 0.6884, 0.5751], ["O", "2i", 0.1743, 0.7723, 0.1686], ["O", "2i", 0.1896, 0.1931, 0.6179], ["O", "2i", 0.2751, 0.4346, 0.3503], ["O", "2i", 0.3123, 0.0302, 0.9029], ["O", "2i", 0.3327, 0.9568, 0.3639], ["O", "2i", 0.3454, 0.381, 0.1208], ["O", "2i", 0.4166, 0.4437, 0.7946]], "relaxed_in": "r²SCAN+rVV10", "starting_structure": "a measured one from the Crystallography Open Database"}, "values": {"refractive_index_at_long_wavelengths": 1.5, "electronic_permittivity": 2.25, "refractive_index_at_589_nm": 1.51, "refractive_index_at_589_nm_by_polarisation": {"at 7° from c": 1.5, "at 12° from b": 1.51, "nearly perpendicular to the bc plane": 1.52}, "birefringence_at_long_wavelengths": 0.018, "birefringence_at_589_nm": 0.018, "abbe_number": 91, "onset_of_direct_absorption_at_1_per_μm_eV": 8.06, "onset_above_band_gap_eV": 0.64, "onset_of_direct_absorption_at_10_per_μm_eV": 9.42, "direct_absorption_at_589_nm_per_μm": 0, "efficiency_of_an_ideal_solar_cell_0.5_μm_thick_by_direct_absorption_percent": 0.0}, "measured": ["Measured: refractive index 1.482 (pentahydrite, at 589 nm, least principal value).", "Measured: refractive index 1.493 (pentahydrite, at 589 nm, greatest principal value).", "Measured: refractive index 1.491 (triclinic (pentahydrite), single crystal, at 589 nm, middle principal value)."], "ground_state": {"method": "r²SCAN+rVV10", "program": "dft", "energy_above_hull_meV_per_atom": 0, "magnetic_order": "none"}, "notes_on_the_results": {"notes": ["Every transition is moved up by 1.36 eV, which makes the least direct gap 7.47 eV, as in HSE06. The band gap in HSE06 is 7.42 eV, and without phonons nothing is absorbed between the two.", "The transition across r²SCAN+rVV10's least direct gap, at Γ, is forbidden or nearly so: its Kane energy 2|p|²/m is under 0.01 eV. The first transition at that point whose mean Kane energy is 1 eV or more lies 0.99 eV higher.", "Direct absorption that is under 1 per μm, but can still matter in a thick piece, begins at the least direct gap of 7.47 eV.", "Some polarisation reaches 1 per μm at 7.94 eV, and at 8.45 eV all of them do, a spread of 0.51 eV. The first polarisation lies at 29° from c and the last at 19° from a, 89° apart.", "Up to 14 eV, the mean ε₂, smoothed, has a peak of 2.6 at 11.4 eV.", "The remaining notes are on the crystal's structure and ground state.", "Learned potentials relaxed some other structures of this formula and put them higher, and DFT didn't calculate them, so one may still be lower."]}, "run_times": {"this_property": ["HSE06 single point with band energies (42 atoms, 18 k-points, bands at 6 k-points): 26 s on 16 vCPUs (AMD EPYC).", "r²SCAN+rVV10 single point with independent-particle optics, 2 runs (42 atoms, 60 k-points): 20 s (1 k-point for the optics, 69 empty bands) and 4.5 min (97 empty bands) on 16 vCPUs (AMD EPYC).", "Together these used 84 vCPU-minutes."]}}